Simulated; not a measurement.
{"formula": "La2Pd3ZnGa4", "space_group": "P-4m2", "property": "optical response and colour of a metal", "method": {"name": "r²SCAN", "program": "dft", "known_error": "In our tests on 21 metals, its reflectance near 633 nm missed the measured one by 4 percentage points in the median, but by 19 to 28 in copper, TiN and AuAl₂, and in an earlier test by 38 in VN."}, "notes": ["The spectrum is that of independent particles, without local fields or spin–orbit coupling. The free electrons' damping isn't calculated, but taken as 0.1 eV. The transitions between bands are smeared by 0.1 eV, and their lifetimes, which would smooth peaks and dips, are left out.", "A reflectance is a flat surface's at normal incidence, and the colour is that of its mirror reflection in daylight. They and ε are means over polarisations. The film is free-standing and has that mean ε, and the sunlight is AM1.5G. The sphere is far smaller than the wavelength, and a value for a range is a mean over photon energy.", "r²SCAN misplaces the f levels of La, so the transitions from or to them are unreliable.", "The lowest plasmon is taken as the first energy at which ε₁ rises through zero with an ε₂ under 2, or under 5 if that zero is sharp. The strongest peak of energy loss can lie far higher. Over 8 eV ε₁ often grazes zero, so the plasmon can be many eV wide, and another zero could have counted. Its energy hasn't been tested against measurement."], "structure": {"cell": {"a": 4.378, "c": 10.252}, "sites": [["La", "2g", 0, 0.5, 0.2496], ["Pd", "1a", 0, 0, 0], ["Pd", "2g", 0, 0.5, 0.626], ["Zn", "1b", 0.5, 0.5, 0], ["Ga", "1c", 0.5, 0.5, 0.5], ["Ga", "1d", 0, 0, 0.5], ["Ga", "2g", 0, 0.5, 0.8697]], "relaxed_in": "r²SCAN", "starting_structure": "a calculated one from the Alexandria database"}, "values": {"unscreened_plasma_energy_of_free_electrons_eV": 4.4, "least_unscreened_plasma_energy_over_polarisations_eV": 3.33, "polarisation_of_plasmon_and_onset": "across c", "lowest_plasmon_eV": 12.79, "interband_onset_eV": null, "reflectance_percent": {"450 nm": 50, "550 nm": 57, "633 nm": 65, "650 nm": 64}, "permittivity_at_633_nm": {"ε1": -9.4, "ε2": 16}, "interband_ε2": {"0.5 eV": 89, "0.75 eV": 43, "1 eV": 33, "1.25 eV": 23, "1.5 eV": 21, "2 eV": 15, "3 eV": 6.8, "5 eV": 6.8}, "plasmonic_quality_−ε1/ε2_at_633_nm": 0.59, "colour_CIELAB": {"L*": 81, "a*": 2, "b*": 9, "C*": 9}, "sunlight_absorbed_by_an_opaque_piece_percent": 35, "daylight_through_a_10_nm_film_percent": 34, "width_of_hyperbolic_range_eV": 0.0, "absorption_of_a_small_sphere_in_water_um2_per_um3": {"400 to 700 nm": 26, "700 to 1350 nm": 5.2}, "mean_interband_ε2_from_800_to_2500_nm": 36}, "ground_state": {"method": "r²SCAN", "program": "dft", "energy_above_hull_meV_per_atom": 21, "magnetic_order": "none"}, "notes_on_the_results": {"notes": ["The free electrons' plasma energy is 4.40 eV (4.8 across c and 3.3 along c). The plasmon is given for light polarised across c, where the crystal conducts best. That polarisation's ε₁ first rises through zero at 3.23 eV, but with an ε₂ of 6.2 that is too damped to count as a plasmon. The lowest zero that is sharp, or has little loss, is the plasmon at 12.79 eV.", "Up to 8 eV, the mean ε₂ of the transitions between bands has a local peak of 8.8 at 3.9 eV. For light polarised across c, the ε₂ of the transitions between bands is already over 1 at 0.3 eV, the lowest energy that is looked at, so no onset is given. A clear window, in which it stays under 1 just above the plasmon, is looked for only where the plasmon lies under 5 eV.", "Between 0.5 and 5 eV, a small sphere of it in water absorbs with its most prominent peak at 3.02 eV, where its cross-section for each volume is 44 μm² per μm³ and ε is −2.1 + 6.1i for the polarisation that absorbs most. By 5 eV that cross-section has risen further, to 70. The sphere's plasmon needs ε₁ near −3.5 and a small ε₂.", "From 2.97 eV to 3.23 eV, ε₁ is negative for one polarisation and positive for another, and that is the widest of several such stretches. But to count as hyperbolic it has to be larger in size than ε₂ in both, and no such range is 0.05 eV wide. Within that stretch it comes nearest at 3.12 eV, where ε is −1.0 + 5.9i across c and 0.80 + 8.8i along c."]}, "run_times": {"this_property": ["r²SCAN single point with independent-particle optics (10 atoms, 294 k-points, 147-point k-mesh for the optics, 170 bands, k·p interpolation between the k-points): 1.9 min on 4 vCPUs (AMD EPYC)."]}}